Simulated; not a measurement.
{"formula": "Ag3GeF9", "space_group": "C2/c", "property": "band gap", "method": {"name": "HSE06, without phonons or spin–orbit coupling", "program": "dft", "known_error": "We have no test on such magnets, and in our tests on 44 magnetic insulators of 3d metals HSE06 missed the measured gap by 0.7 eV on average."}, "notes": ["Whether the gap is direct is judged in the zone of the magnetic cell, which is twice as large as the crystal's primitive cell and folds its bands.", "The remaining notes are on the crystal's structure and ground state.", "r²SCAN can choose the wrong magnetic order, or give one to a crystal that really has none."], "caution": "The crystal's structure or ground state is in some doubt; see the notes after the results.", "values": {"band_gap_eV": 1.04, "gap_type": "indirect", "least_direct_gap_eV": 1.08, "sizes_of_the_largest_moments_within_atomic_spheres_μB": {"Ag": 0.5, "F": 0.15}}, "structure": {"cell": {"a": 12.953, "b": 6.05, "c": 9.912, "beta": 99.23}, "sites": [["Ag", "4e", 0, 0.449, 0.25], ["Ag", "8f", 0.1931, 0.1129, 0.8158], ["Ge", "4a", 0, 0, 0], ["F", "4c", 0.25, 0.25, 0], ["F", "8f", 0.0435, 0.2169, 0.8951], ["F", "8f", 0.0822, 0.1914, 0.4307], ["F", "8f", 0.1047, 0.0633, 0.1394], ["F", "8f", 0.1622, 0.5049, 0.2245]], "relaxed_in": "r²SCAN", "starting_structure": "a calculated one from the Alexandria database"}, "ground_state": {"method": "r²SCAN", "program": "dft", "energy_above_hull_meV_per_atom": 37, "band_gap_eV": 0.31, "magnetic_order": "antiferromagnetic"}, "notes_on_the_results": {"notes": ["The remaining notes are on the crystal's structure and ground state.", "Against the structure on which the magnetic orders were first compared, the lowest one's relaxation strains the crystal by up to 1.1% and shifts atoms by up to 0.15 Å."]}, "run_times": {"this_property": ["HSE06 single point with band energies (52 atoms, 8 k-points, bands at 5 k-points, spin-polarised): 82 s on 32 vCPUs (AMD EPYC)."]}}